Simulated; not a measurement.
{"formula": "La5Ru2Pt2", "space_group": "Cmce", "property": "orbital make-up of the electronic states", "method": {"name": "r²SCAN, with Löwdin's projections of the states", "program": "our DFT code", "known_error": "In our tests on 61 crystals, our DFT code and VASP agreed within 0.05 eV on a centre and 1 point on a share nine times in ten, but another choice of orbitals often changes a share by 10 to 60% of itself, and typically moves a centre by 0.1 eV, or by 0.3 for an early metal's d and 0.7 for a metal's p."}, "notes": ["Our DFT code projects the states on free atoms' orbitals, made orthogonal by Löwdin's method, and our own script averages over energy, so counts and shares are approximate.", "A shell's centre is the mean energy of the middle 80% of its filled states, over all its element's atoms, and its marks are the means around their 10% and 90% points. Its count includes its share of the bonds, so a formally empty shell has one too.", "Energies are from the Fermi level, and states are counted down to −12 eV, or −17 for La 5d. A shell may have gaps between its marks, so its centre is a mean and needn't be a level. Weight in a distant band can pull a mark far out, and the centre too.", "Densities of states are of both spins, and are converged to about 5%, except beside narrow peaks and in dips. Those at the Fermi level are averaged over about 0.1 eV, so beside a steep edge they take in its tail.", "The rest of the states lies in shells that aren't named, such as most elements' outer s, or in no orbital, as between the atoms. Most metals' empty p shells aren't projected on, so their neighbours' counts and shares take in part of that weight.", "The d shell of La is wide enough to take in part of the neighbours' states, so its weight in the filled states and at the Fermi level can be too high.", "The f shell of La is empty in the free atom, so its count is mixed in from other states, and its weight in the filled states and at the Fermi level depends much on the projection.", "These states are calculated without spin–orbit coupling, which would split Pt 5d."], "structure": {"cell": {"a": 15.045, "b": 7.834, "c": 7.78}, "sites": [["La", "4a", 0, 0, 0], ["La", "16g", 0.1325, 0.1719, 0.3335], ["Ru", "8f", 0, 0.1375, 0.6354], ["Pt", "8d", 0.2069, 0, 0]], "relaxed_in": "r²SCAN", "starting_structure": "a calculated one from the Alexandria database"}, "values": {"filled_shells": {"La 5d": {"electrons_per_atom": 2.1, "centre_eV": -2.22, "lower_mark_eV": -3.9, "upper_mark_eV": -0.3}, "La 4f": {"electrons_per_atom": 0.2, "centre_eV": -1.68, "lower_mark_eV": -3.4, "upper_mark_eV": -0.3}, "Ru 4d": {"electrons_per_atom": 7.5, "centre_eV": -1.59, "lower_mark_eV": -2.5, "upper_mark_eV": -0.8}, "Pt 5d": {"electrons_per_atom": 9.0, "centre_eV": -3.24, "lower_mark_eV": -3.7, "upper_mark_eV": -2.4}}, "states_at_the_fermi_level_per_eV_per_atom": 0.68, "mean_states_per_eV_per_atom_in_ranges_from_the_fermi_level": {"−1.5 to 0 eV": 0.88, "−0.3 to 0 eV": 0.76, "0 to 0.3 eV": 0.54, "0 to 1.5 eV": 0.88}, "shares_at_the_fermi_level_percent": {"La 5d": 53, "Ru 4d": 15, "La 4f": 5, "Pt 5d": 4, "the rest": 23}, "states_at_the_fermi_level_per_eV_per_atom_of_its_element": {"La 5d": 0.65, "La 4f": 0.066, "Ru 4d": 0.45, "Pt 5d": 0.11}}, "ground_state": {"method": "r²SCAN", "program": "our DFT code", "energy_above_hull_meV_per_atom": 66, "magnetic_order": "none"}, "notes_on_the_results": {"notes": ["Within 1.5 eV of the Fermi level the density of states, per eV and atom and averaged over about 0.1 eV, is highest (1.45) at the lower end of that range. Within 1.5 eV of the Fermi level it is lowest (0.47) at +0.20 eV."]}, "run_times": {"this_property": ["Our DFT code, r²SCAN single point with density of states (18 atoms, 5×5×5 k-mesh, 900-point k-mesh for the density of states): 53 s on 16 vCPUs (AMD EPYC)."]}}